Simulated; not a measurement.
{"formula": "Ba3InRh2O9", "space_group": "P6_3/mmc", "property": "electric field gradients and quadrupole couplings", "method": {"name": "r²SCAN", "program": "dft", "known_error": "In our tests on 74 crystals, none a known magnet or with a U, 83 quadrupole couplings lay typically 10% from the measured ones, but small ones can be far off, and in four salts with nearly degenerate d orbitals Fe's Mössbauer splittings were mostly 1.6 to 3 times too large."}, "notes": ["The gradients are for atoms at rest. Vzz is the tensor's principal value of largest size. A coupling is the size of eQVzz/h, for the isotope's tabulated quadrupole moment Q (Stone, IAEA, INDC(NDS)-0833, 2021). A site's number counts its element's sites in the structure's order.", "Spin–orbit coupling is left out, which can move the gradients at and beside In. In our tests it moved some heavy elements' by next to nothing, and Bi's in Bi₂Se₃ by over half.", "The remaining notes are on the crystal's structure and ground state.", "r²SCAN can choose the wrong magnetic order, or give one to a crystal that really has none."], "caution": "The crystal's structure or ground state is in some doubt; see the notes after the results.", "values": {"sites": {"Ba1": {"Vzz_1e21_V_per_m2": 0.21, "asymmetry": 0.3, "isotope": "137Ba", "quadrupole_coupling_size_MHz": 1.21, "highest_NQR_line_MHz": 0.612}, "Ba2": {"Vzz_1e21_V_per_m2": 4.46, "asymmetry": 0.1, "isotope": "137Ba", "quadrupole_coupling_size_MHz": 25.4, "highest_NQR_line_MHz": 12.7}, "In": {"Vzz_1e21_V_per_m2": 0.6, "asymmetry": 0.55, "Vzz_axis": "at 50° to its shortest bond (to O)", "isotope": "115In", "quadrupole_coupling_size_MHz": 11.3, "highest_NQR_line_MHz": 1.83}, "Rh": {"Vzz_1e21_V_per_m2": 0.8, "asymmetry": 0.72}, "O1": {"Vzz_1e21_V_per_m2": -7.32, "asymmetry": 0.14, "isotope": "17O", "quadrupole_coupling_size_MHz": 4.53, "highest_NQR_line_MHz": 1.35}, "O2": {"Vzz_1e21_V_per_m2": 11.2, "asymmetry": 0.06, "isotope": "17O", "quadrupole_coupling_size_MHz": 6.94, "highest_NQR_line_MHz": 2.08}}}, "structure": {"cell": {"a": 5.82, "c": 14.424}, "sites": [["Ba", "2b", 0, 0, 0.25], ["Ba", "4f", "1/3", "2/3", 0.0871], ["In", "2a", 0, 0, 0], ["Rh", "4f", "1/3", "2/3", 0.6604], ["O", "6h", 0.5156, 0.0312, 0.25], ["O", "12k", 0.1723, 0.3446, 0.5847]], "relaxed_in": "r²SCAN", "starting_structure": "a guess, made by putting other elements into another crystal's structure, and relaxing or resizing it with learned potentials"}, "ground_state": {"method": "r²SCAN", "program": "dft", "energy_above_hull_meV_per_atom": 0, "magnetic_order": "antiferromagnetic"}, "notes_on_the_results": {"notes": ["By Löwdin's projections, In's p orbital along the axis of Vzz holds 0.43 electrons, and the two across it 0.43 each on average. These counts move charge from anions to cations, so they compare only between sites with like neighbours, and to about 0.03 electron. In our tests an imbalance of under 0.2 electron followed the gradient poorly.", "The gradients are those of the magnetic state, whose order, uneven filling of the orbitals or slight distortion can give a site a gradient or an asymmetry that the structure's symmetry forbids. Where it makes a site's atoms differ, the largest is given. Vzz runs from −7.32 to −7.04 at O1. An NQR line leaves out the hyperfine field of that order, which would split it.", "The remaining notes are on the crystal's structure and ground state.", "Without a U, the gap in r²SCAN of a compound with moments on an open d shell can be several times too narrow.", "The ground state leaves out spin–orbit coupling, which is strong on Rh, and can change or remove the moments, and with them the order and any gap."]}, "run_times": {"this_property": ["r²SCAN single point with electric field gradients (60 atoms, 200 k-points, spin-polarised): 7.6 min on 16 vCPUs (AMD EPYC).", "r²SCAN single point (60 atoms, 200 k-points, spin-polarised): 11 min on 16 vCPUs (AMD EPYC).", "Together these used 5.0 vCPU-hours."]}}